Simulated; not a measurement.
{"step": "CH2C* → CH2* + C*", "face": "Al₃Ti(110)", "about": "Part of a network of reactions for the thermal atomic layer deposition of Al3Ti on itself. The slab was cut from the crystal at rev-vdW-DF2's lattice (a = 3.833, c = 8.610 Å), and is 8.1 Å thick, with its lowest 57% of atoms held and Al outermost. In rev-vdW-DF2 it had the lowest surface energy of 23 endings of 9 low-index faces that aren't polar, each in its smallest cell, at chemical potentials midway between those of the film's equilibria with its two neighbouring solids. In rev-vdW-DF2's tests of this slab with Cl, CO and an adatom, a finer k-mesh than the energies' moved an energy of adsorption by up to 0.03 eV (1.9%), a wider cell (where the site was the same) by 0.007 eV (0.5%), and more held layers by 0.07 eV (4.5%), where the percentages are of those energies' mean size.", "method": "Plane-wave PAW DFT in our DFT code. rev-vdW-DF2 made the structures and vibrations, from starts that learned potentials proposed, and r²SCAN+rVV10, optB88-vdW and RPBE are single points on those structures. optB88-vdW is close kin to rev-vdW-DF2, so their agreement shows little, and RPBE has no dispersion, so it binds large fragments too weakly. A star marks what is adsorbed. Each fragment is alone in its cell on a clean face, where a film that grows is crowded and rough. Energies are electronic, with no zero-point energy unless they say so. The slab is Al66Ti18, with its lowest 48 atoms held, in a cell of 1.40 nm² by 25 Å, with a dipole correction. Its k-mesh is 2×2 shifted for structures and 3×3 shifted for energies, which are extrapolated from a Gaussian smearing of 0.2 eV. Each energy had a search for lower electronic states. rev-vdW-DF2's also tested for a magnet, and the other methods have spin only where it found one. Wavenumbers are with the slab held still, so by the reduced mass the stretch of a bond to one of its atoms is too low, by up to about half where that atom is much the lighter. Reactants and products are each at their lowest found, and apart, from runs that aren't among those timed here. Atoms count as bonded within 1.22 times the sum of their covalent radii plus 0.1 Å, and hollows of different stacking aren't told apart.", "search": "The learned potential PET-MAD began 18 scans and 40 guesses with the bonds half made, and refined the lowest, which it also tried at 24 other places. Another learned potential climbed from 32 copies of the lowest tops. DFT tried 1 of the lowest paths, and a lower one may exist. Moves between sites and conformers are taken to be faster than the step. One calculator jumped between all these structures, which is the likely cause of any warning on its trajectory's energy.", "known_errors": ["Against 15 barriers of small molecules on Ru, Rh, Ir and NiAl, derived from measurements (three are those of functionals that match molecular beams, one of them RPBE), the mean absolute error was 0.41 eV (46% of the mean size) in rev-vdW-DF2, 0.50 (55%) in r²SCAN+rVV10, 0.35 (39%) in optB88-vdW and 0.16 (18%) in RPBE. On average rev-vdW-DF2 put the 7 from the gas 0.56 eV (77%) too low, the 5 splittings on the surface 0.29 eV (31%) too low and the 3 recombinations 0.28 eV (22%) too high. In rev-vdW-DF2, 29 differences between them of over 0.2 eV (0.87 on average) were 58% off, and 86% had the right sign. So rev-vdW-DF2 missed our pass mark (0.2 eV and 25%, with differences under 50% off and 85% right in sign). RPBE met it. Trends between faces are barely tested. No measured case had a halogen, a precursor or a large ligand, or was on Mo or a silicide.", "A random 162 steps were searched again on PET-MAD alone, about three times as hard and from another seed. In rev-vdW-DF2 its top was over 0.1 eV lower (about 14% of a typical barrier) in 24, and that much higher in 11. Only 10 of the lower ones were converged saddles that lead to the products, and those were at most 0.5 eV lower.", "As a test of the program alone, VASP made r²SCAN+rVV10 single points on the same structures for 1099 steps of smaller fragments without spin. Its barriers differed from our DFT code's by a mean 0.004 eV (0.6% of their mean size), and by at most 0.03."], "outcome": "The top is a saddle that was converged on DFT's forces, with a negative curvature along its mode. DFT relaxations from its two sides gave the structures before and after it. Those could stop at 0.05 eV/Å, so either may be a shelf and no true minimum.", "top_above_the_reactants_eV": {"rev-vdW-DF2": 1.5, "r²SCAN+rVV10": 1.51, "optB88-vdW": 1.46, "RPBE": 1.62, "range": "0.16 eV, 11% of their mean size (0.05 eV without RPBE)"}, "reaction_energy_eV": {"rev-vdW-DF2": 0.65, "r²SCAN+rVV10": 0.62, "optB88-vdW": 0.58, "RPBE": 0.75, "range": "0.17 eV, 26% of their mean size (0.07 eV without RPBE)", "signs": "agree"}, "rates": {"about": "By transition-state theory, at kT/h over the highest in free energy of the top and the two sides, with no tunnelling, diffusion or count of equivalent paths. Where two fragments meet, a constant is per site, and is to be multiplied by both coverages. The adsorbate's atoms vibrate harmonically on a rigid slab, with imaginary modes and those under 50 cm⁻¹ raised to that, which understates the entropy of what is loosely bound.", "°C": [200, 300, 400], "forward": {"rev-vdW-DF2_zero_point_change_to_the_top_eV": -0.11, "rev-vdW-DF2_prefactor_over_the_top_at_300_°C_per_s": "7.1e+12", "log10_rate_constant_per_s": {"rev-vdW-DF2": [-2.0, 0.7, 2.6], "r²SCAN+rVV10": [-2.1, 0.5, 2.4], "optB88-vdW": [-1.6, 1.0, 2.9], "RPBE": [-3.3, -0.4, 1.6], "range": [1.7, 1.4, 1.3], "range_without_RPBE": [0.5, 0.5, 0.5]}}, "backward": {"rev-vdW-DF2_zero_point_change_to_the_top_eV": -0.02, "rev-vdW-DF2_prefactor_over_the_top_at_300_°C_per_s": "7.7e+12", "log10_rate_constant_per_s": {"rev-vdW-DF2": [4.1, 5.6, 6.7], "r²SCAN+rVV10": [3.5, 5.2, 6.4], "optB88-vdW": [3.7, 5.4, 6.5], "RPBE": [3.8, 5.4, 6.6], "range": [0.6, 0.4, 0.3], "range_without_RPBE": [0.6, 0.4, 0.3]}}}, "in_rev-vdW-DF2": {"apart": {"CH2C*": "C to 2 Al and 1 Ti; C to 1 Ti", "CH2*": "C to 2 Al and 1 Ti", "C*": "C to 3 Al and 1 Ti"}, "along_the_path": {"before": {"eV_against_the_top_on_the_structures_mesh": -1.49, "parting_C1–C2_Å": 1.41, "bonded": "C to 2 Al and 1 Ti; C to 1 Ti"}, "top": {"eV_against_the_top_on_the_structures_mesh": 0.0, "parting_C1–C2_Å": 2.38, "bonded": "C to 2 Al and 1 Ti (×2)"}, "after": {"eV_against_the_top_on_the_structures_mesh": -0.73, "parting_C1–C2_Å": 3.5, "bonded": "C to 2 Al and 1 Ti; C to 2 Al"}}, "at_the_top": {"bonds_to_the_slab_Å": {"C1–Al(s)": [1.92, 1.92], "C1–Ti(s)": [1.94], "C2–Al(s)": [2.05, 2.07], "C2–Ti(s)": [2.41]}, "own_bonds_Å": {"C2–H3": 1.11, "C2–H4": 1.11}, "bader_charge_e": -3.22, "bader_charges_e": {"C1": -1.99, "C2": -1.33, "H3": 0.04, "H4": 0.06}, "work_function_eV": {"clean": 4.3, "with_it": 4.15}, "d_band_centre_of_the_bonded_atoms_when_clean_eV": 1.23, "largest_move_of_a_slab_atom_Å": 0.31, "wavenumbers_cm-1": "96 253 332 349 441 467 596 599 719 1319 2877 2926", "structure_Å": "C1 0.00 0.00 0.42; C2 -0.02 -2.31 1.01; H3 0.86 -2.17 1.68; H4 -0.84 -2.05 1.70; Ti(s) 0.00 -1.18 -1.12; Al(s) 1.51 1.15 0.14; Al(s) -1.51 1.15 0.13; Al(s) -1.39 -3.48 0.05; Al(s) 1.38 -3.47 0.02"}}, "doubts": ["Some of these results are doubtful; see the notes after them."], "notes_on_the_results": {"doubts": ["On a rigid slab the saddle has no imaginary mode, so its lowest one is left out of the rates."]}, "run_times": ["a search for a fragment's poses with the learned potential PET-MAD (88 atoms): 174 s on 16 vCPUs (Intel Xeon).", "a search for a step's saddles with the learned potential PET-MAD (88 atoms): 912 s on 16 vCPUs (AMD EPYC).", "rev-vdW-DF2 search for a saddle and its ends in our DFT code, with the learned potential PET-MAD choosing the steps (88 atoms): 297 s on 16 vCPUs (AMD EPYC).", "rev-vdW-DF2 relaxation of a slab in our DFT code (84 atoms): 22 s on 16 vCPUs (AMD EPYC).", "rev-vdW-DF2 single point on a slab in our DFT code, with a search for lower electronic states, 3 runs (84 to 88 atoms): 16 to 228 s each on 16 vCPUs (AMD EPYC).", "r²SCAN+rVV10 single point on a slab in our DFT code, with a search for lower electronic states, 2 runs (84 to 88 atoms): 87 to 421 s each on 16 vCPUs (AMD EPYC, Intel Xeon).", "optB88-vdW single point on a slab in our DFT code, with a search for lower electronic states, 2 runs (84 to 88 atoms): 23 to 63 s each on 16 vCPUs (AMD EPYC, Intel Xeon).", "RPBE single point on a slab in our DFT code, with a search for lower electronic states, 2 runs (84 to 88 atoms): 21 to 42 s each on 16 vCPUs (AMD EPYC, Intel Xeon).", "searches for saddles and their ends with a learned potential, and not DFT (88 atoms): 24 s on one shared H100.", "rev-vdW-DF2 force constants of an adsorbate by finite differences in our DFT code (88 atoms): 390 s on 16 vCPUs (Intel Xeon)."]}